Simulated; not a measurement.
{"formula": "NpPtPH", "space_group": "P3m1", "property": "plasma frequency and Fermi velocity", "method": {"name": "r²SCAN", "program": "The DFT code and BoltzTraP2 26.3.1", "known_error": "In our tests on 28 metals, its plasma frequencies missed the measured ones by 13% in the median and were mostly too high, most of all in the magnets Fe and FeSn, at 1.7 and 2.6 times the measured."}, "notes": ["BoltzTraP2 interpolated the bands from 398 irreducible k-points. The sums over the Fermi surface are at 300 K, without spin–orbit coupling. The plasma frequency is Drude's, unscreened. All electrons are taken to have one mean free path λ, which isn't calculated. Correlations that make electrons heavier are left out.", "In reality an actinide's 5f bands are much changed by spin–orbit coupling and by correlation, which are left out, so these figures are only a rough guide wherever those bands reach the Fermi level.", "These are the figures of the magnetic order that is given, and can change much with that order.", "The remaining notes are on the crystal's structure and ground state.", "A partly filled 5f shell has several states in r²SCAN, and a calculation can end in one that is up to 0.1 eV per atom above the lowest, with another gap and another ranking of the magnetic orders. In our tests, r²SCAN's volumes for metals with moments on uranium, plutonium or americium ran from 6% too small to 15% too large.", "The ground state's moments on neptunium are the spins alone, without the orbital moments that spin–orbit coupling brings. The real moments on neptunium, and their order, may be quite different, and in many such metals they vanish.", "DFT can miss strong correlation in the 5f bands of neptunium, so the real states at the Fermi level may be quite different.", "r²SCAN can give a metal moments that are too large, or that the real one lacks, and can choose the wrong order."], "structure": {"cell": {"a": 4.22, "c": 3.955}, "sites": [["Np", "1a", 0, 0, 0], ["Pt", "1b", "1/3", "2/3", 0.4864], ["P", "1c", "2/3", "1/3", 0.5462], ["H", "1b", "1/3", "2/3", 0.0247]], "relaxed_in": "r²SCAN", "starting_structure": "a calculated one from the Alexandria database"}, "values": {"plasma_frequency_eV": 4.11, "rms_fermi_velocity_1e5_m_per_s": 5.86, "resistivity_times_mean_free_path_1e-16_ohm_m2": 18.6, "lowest_plasma_frequency_eV": 2.91, "highest_plasma_frequency_eV": 5.8, "resistivity_times_mean_free_path_along_best_axis_1e-16_ohm_m2": 11.0, "resistivity_times_mean_free_path_along_worst_axis_1e-16_ohm_m2": 28.5, "spin_polarisation_of_current_percent": -14}, "ground_state": {"method": "r²SCAN", "program": "dft", "energy_above_hull_meV_per_atom": 0, "magnetic_order": "ferromagnetic"}, "notes_on_the_results": {"notes": ["The plasma frequency is 2.91 eV in the ab plane and 5.80 along c, with a root mean square of 4.11.", "The resistivity times λ is 28.5 × 10⁻¹⁶ Ω m² in the ab plane and 11.0 along c, with a harmonic mean of 18.6.", "The mean plasma frequency is 2.69 eV for the majority spin and 3.10 eV for the minority spin, which add in squares. In these sums the two spins have 0.20 and 0.08 states per eV and atom, with root-mean-square velocities of 4.57 and 8.17 × 10⁵ m/s. With one relaxation time, the current's spin polarisation is 14%, in favour of the minority spin.", "The remaining notes are on the crystal's structure and ground state.", "Spin–orbit coupling takes the ground state's density of states at the Fermi level from 0.29 to 0.36 per eV per atom."]}, "run_times": {"this_property": ["r²SCAN single point with band energies, 3 runs (4 atoms, 4,608 k-points, spin-polarised): from 82 s (bands at 162 k-points) to 93 s (bands at 320 k-points) on 16 vCPUs (Intel Xeon), summing to 4.3 min.", "BoltzTraP2, band interpolation and Boltzmann transport, 2 runs (4 atoms, 5 bands): 8 s (398 irreducible k-points) and 9 s (162 irreducible k-points) on 4 vCPUs (AMD EPYC).", "Together these used 70 vCPU-minutes."]}}